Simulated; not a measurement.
{"formula": "Sr11Ru4O24", "space_group": "I4_1/a", "property": "refractive index and optical absorption", "method": {"name": "r²SCAN by independent particles, moved to HSE06's gap, without excitons, local fields, phonons or spin–orbit coupling", "program": "dft", "known_error": "We have no test on magnets, and in our tests on 54 other crystals with direct gaps over 1.2 eV, it missed the refractive index measured below the gap by 3% on average."}, "notes": ["The onsets share the error of HSE06's gap. In our one test on a magnet of a 4d or 5d metal HSE06's gap was about 2 eV wider than the measured one, and in 44 magnetic insulators of 3d metals it missed by 0.7 eV on average.", "Coordinates of k are in the reciprocal axes of the conventional cell.", "The remaining notes are on the crystal's structure and ground state.", "r²SCAN can choose the wrong magnetic order, or give one to a crystal that really has none."], "caution": "Some of these results are doubtful; see the notes after them.", "values": {"refractive_index_at_long_wavelengths": 2.72, "electronic_permittivity": 7.41, "refractive_index_at_589_nm": 3.09, "refractive_index_at_589_nm_by_polarisation": {"across c": 3.03, "along c": 3.22}, "birefringence_at_long_wavelengths": 0.116, "birefringence_at_589_nm": 0.343, "abbe_number": null, "onset_of_direct_absorption_at_1_per_μm_eV": 1.3, "onset_above_band_gap_eV": 0.07, "onset_of_direct_absorption_at_10_per_μm_eV": 1.4, "direct_absorption_at_589_nm_per_μm": 4.8, "efficiency_of_an_ideal_solar_cell_0.5_μm_thick_by_direct_absorption_percent": 30.5}, "structure": {"origin_choice": 2, "cell": {"a": 11.669, "c": 15.93}, "sites": [["Sr", "4a", 0, 0.25, 0.125], ["Sr", "8e", 0, 0.25, 0.3616], ["Sr", "16f", 0.0252, 0.0378, 0.7183], ["Sr", "16f", 0.204, 0.0124, 0.1376], ["Ru", "8c", 0, 0, 0], ["Ru", "8d", 0, 0, 0.5], ["O", "16f", 0.0135, 0.4765, 0.1181], ["O", "16f", 0.0767, 0.4225, 0.5851], ["O", "16f", 0.096, 0.1271, 0.4766], ["O", "16f", 0.1047, 0.4377, 0.4213], ["O", "16f", 0.1142, 0.1132, 0.9975], ["O", "16f", 0.1212, 0.3827, 0.9812]], "relaxed_in": "r²SCAN", "starting_structure": "a guess, made by putting other elements into another crystal's structure, and relaxing or resizing it with learned potentials"}, "ground_state": {"method": "r²SCAN", "program": "dft", "energy_above_hull_meV_per_atom": 8, "magnetic_order": "antiferromagnetic", "kind_of_order_is_decided_in_this_method": false}, "notes_on_the_results": {"notes": ["Every transition is moved up by 1.09 eV, which makes the least direct gap 1.28 eV, as in HSE06. The band gap in HSE06 is 1.24 eV, and without phonons nothing is absorbed between the two.", "The transition across r²SCAN's least direct gap, at the zone-boundary point k = (0.5, 0.5, 0), is forbidden or nearly so: its Kane energy 2|p|²/m is under 0.01 eV. No transition at that point up to 3.0 eV higher has a mean Kane energy of 1 eV.", "The polarisations' onsets lie close together: their spread, from where one reaches 1 per μm to where all do, is 0.02 eV.", "Up to 8 eV, the mean ε₂, smoothed, has peaks of 7.1 at 1.5 eV, 7.1 at 2.7 eV, 7.5 at 3.5 eV and 4.9 at 7.3 eV.", "Light of 589 nm lies above the direct gap, so the index there is the real part of a complex one, which we haven't tested and which can change fast with the wavelength. The mean index rises by 0.6979 from 656 to 486 nm, for an Abbe number of 3.0, which doesn't count, since the crystal absorbs at or near those wavelengths.", "Sunlight (AM1.5G) offers 38.2 mA/cm² above the band gap of 1.24 eV, of which a film 500 nm thick on a mirror, with no reflection at its front, absorbs 35.3. With only the radiative loss of a perfect absorber with that gap, a film's efficiency would be 30.5%. That is as uncertain as the absorption near the edge.", "The shift exceeds the gap that it corrects, so the strength of the absorption near the edge is uncertain. Where that absorption is strong, the index is uncertain too, even at long wavelengths. In a magnet one shift for all transitions is crude, and those within an ion's own shell, which colour many such crystals, are missing.", "The order of its spins splits polarisations that the given structure makes alike, so the spread of the onsets is unsure, and the birefringence may owe something to that order.", "HSE06 can hold up moments and open a false gap in a compound of a 4d or 5d metal that is really a metal, as many ruthenates and molybdates are.", "The remaining notes are on the crystal's structure and ground state.", "The magnetic order is undecided, since the lowest states are too close to rank with confidence.", "Without a U, the gap in r²SCAN of a compound with moments on an open d shell can be several times too narrow.", "The ground state leaves out spin–orbit coupling, which is strong on Ru, and can change or remove the moments, and with them the order and any gap."]}, "run_times": {"this_property": ["HSE06 single point with band energies (78 atoms, 4 k-points, bands at 2 k-points, spin-polarised): 3.3 min on 32 vCPUs (AMD EPYC).", "r²SCAN single point with independent-particle optics, 2 runs (78 atoms, 4×4×4 k-mesh, spin-polarised): 16 min (1 k-point for the optics, 238 empty bands) and 4.9 h (381 empty bands) on 32 vCPUs (AMD EPYC).", "Together these used 166 vCPU-hours."]}}